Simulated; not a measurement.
{"formula": "Ni3In2Sn", "space_group": "P6/mmm", "property": "plasma frequency and Fermi velocity", "method": {"name": "r²SCAN", "program": "The DFT code and BoltzTraP2 26.3.1", "known_error": "In our tests on 28 metals, its plasma frequencies missed the measured ones by 13% in the median and were mostly too high, most of all in the magnets Fe and FeSn, at 1.7 and 2.6 times the measured."}, "notes": ["BoltzTraP2 interpolated the bands from 1040 irreducible k-points. The sums over the Fermi surface are at 300 K, without spin–orbit coupling. The plasma frequency is Drude's, unscreened. All electrons are taken to have one mean free path λ, which isn't calculated. Correlations that make electrons heavier are left out."], "structure": {"cell": {"a": 5.173, "c": 4.394}, "sites": [["Ni", "3f", 0.5, 0, 0], ["In", "2d", "1/3", "2/3", 0.5], ["Sn", "1a", 0, 0, 0]], "relaxed_in": "r²SCAN", "starting_structure": "a calculated one, made by putting other elements into a structure from the Materials Project or the Crystallography Open Database and relaxing it with the learned potential PET-OMat"}, "values": {"plasma_frequency_eV": 5.02, "rms_fermi_velocity_1e5_m_per_s": 5.12, "resistivity_times_mean_free_path_1e-16_ohm_m2": 11.8, "lowest_plasma_frequency_eV": 3.63, "highest_plasma_frequency_eV": 7.02, "resistivity_times_mean_free_path_along_best_axis_1e-16_ohm_m2": 7.11, "resistivity_times_mean_free_path_along_worst_axis_1e-16_ohm_m2": 17.7}, "ground_state": {"method": "r²SCAN", "program": "dft", "energy_above_hull_meV_per_atom": 21, "magnetic_order": "none"}, "notes_on_the_results": {"notes": ["The plasma frequency is 3.63 eV in the ab plane and 7.02 along c, with a root mean square of 5.02. On their own k-mesh, these sums have 0.62 states per eV and atom at the Fermi level.", "The resistivity times λ is 17.7 × 10⁻¹⁶ Ω m² in the ab plane and 7.11 along c, with a harmonic mean of 11.8.", "The remaining notes are on the crystal's structure and ground state.", "Another structure of this formula, one from our own calculations in space group Pmma, lies 21 meV per atom below the crystal."]}, "run_times": {"this_property": ["r²SCAN single point with band energies, 5 runs (6 atoms, 576 k-points): from 14 s (bands at 168 k-points) to 37 s (bands at 320 k-points) on 4 vCPUs (AMD EPYC), summing to 2.1 min.", "r²SCAN single point with band energies, 2 runs (6 atoms, 576 k-points): 5 s (bands at 407 k-points) and 16 s (bands at 1,040 k-points) on 16 vCPUs (AMD EPYC).", "BoltzTraP2, band interpolation and Boltzmann transport, 4 runs (6 atoms, 4 bands): from 6 s (168 irreducible k-points) to 12 s (1,040 irreducible k-points) on 4 vCPUs (Intel Xeon), summing to 36 s.", "Together these used 17 vCPU-minutes."]}}